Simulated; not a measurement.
{"formula": "Nb6Co16Si7", "space_group": "Fm-3m", "property": "phonon spectrum", "method": {"name": "harmonic phonons by finite displacements in r²SCAN", "program": "The DFT code for the forces and phonopy 4.13 for the interpolation, with our own scripts for the force constants and sums", "known_error": "In our tests on crystals that r²SCAN makes magnetic metals, the highest optical frequency at Γ, without any longitudinal shift, was typically 4% from the measured one and at worst 19% (12 crystals), but it gave a stable ferromagnet (hcp Co) a large imaginary mode in two programs."}, "notes": ["The force constants are from frozen waves at 3 distinct wavevectors, on a superlattice that is at least 15 Å across.", "The electrons are smeared by 0.15 eV, which weakens any anomaly that comes from the Fermi surface.", "The sums over the modes are given whether or not the crystal survives to each temperature, and leave out anharmonicity, thermal expansion, the electrons' part and the spins' part.", "The k-points can move a metal's low modes far: in our tests a denser mesh raised one by half in one metal, and made a large imaginary one real in another.", "The spectrum is that of this magnetic state, and weak moments that the real metal lacks could hide an instability.", "An instability that the Fermi surface causes between the calculated wavevectors could be missed, as could a weak one to a uniform strain.", "The Debye temperature is that of a Debye spectrum with the same mean frequency, and can lie far from the usual one, which rests on the sound waves.", "The dispersion's lines are in the reciprocal axes of the conventional cell, and run from Γ up to the wave that doubles the primitive cell. A point with * is interpolated, which is least sure for the lowest branches, and can make a real mode imaginary.", "The remaining notes are on the crystal's structure and ground state.", "r²SCAN can give a metal moments that are too large, or that the real one lacks, and can choose the wrong order."], "values": {"has_imaginary_modes": false, "highest_frequency_cm-1": 484, "optical_frequencies_at_gamma_cm-1": [120, 120, 142, 142, 142, 144, 144, 144, 151, 151, 151, 162, 162, 162, 164, 164, 164, 170, 170, 182, 182, 182, 182, 185, 185, 185, 194, 194, 194, 198, 198, 198, 214, 214, 216, 216, 216, 228, 228, 228, 232, 232, 239, 239, 239, 242, 242, 242, 249, 249, 249, 256, 256, 256, 260, 288, 293, 311, 311, 319, 319, 319, 320, 321, 321, 321, 332, 332, 332, 371, 371, 371, 391, 391, 391, 409, 409, 409, 451, 474, 474, 474, 484, 484], "frequencies_at_zone_boundary_cm-1": {"L": [98, 98, 101, 101, 129, 129, 135, 145, 147, 147, 148, 148, 149, 153, 159, 159, 164, 167, 170, 170, 172, 175, 175, 177, 177, 181, 181, 181, 181, 186, 186, 199, 200, 200, 200, 204, 210, 210, 214, 214, 215, 228, 228, 229, 231, 231, 238, 238, 241, 247, 250, 250, 253, 254, 254, 273, 274, 274, 280, 296, 300, 300, 301, 301, 315, 315, 321, 321, 321, 321, 323, 351, 375, 382, 382, 388, 388, 390, 412, 412, 412, 463, 465, 478, 478, 478, 478], "X": [102, 102, 112, 112, 112, 128, 134, 134, 139, 142, 148, 148, 148, 162, 162, 163, 163, 165, 165, 171, 171, 174, 181, 181, 181, 185, 185, 186, 186, 189, 189, 190, 192, 197, 199, 209, 214, 214, 214, 214, 223, 223, 224, 229, 230, 230, 233, 234, 245, 248, 249, 249, 252, 252, 258, 267, 279, 282, 293, 293, 296, 298, 298, 300, 302, 306, 319, 324, 324, 324, 324, 345, 382, 384, 384, 386, 386, 388, 409, 416, 416, 466, 468, 471, 471, 479, 483]}, "dispersion_cm-1": {"(ζ, 0, 0)": {"ζ = 0": [0, 0, 0, 120, 120, 141, 141, 141, 144, 144, 144, 151, 151, 151, 162, 162, 162, 164, 164, 164, 170, 170, 182, 182, 182, 182, 185, 185, 185, 194, 194, 194, 198, 198, 198, 214, 214, 216, 216, 216, 228, 228, 228, 232, 232, 239, 239, 239, 242, 242, 242, 249, 249, 249, 256, 256, 256, 260, 288, 293, 311, 311, 319, 319, 319, 320, 321, 321, 321, 332, 332, 332, 371, 371, 371, 391, 391, 391, 409, 409, 409, 451, 474, 474, 474, 484, 484], "ζ = 1/2*": [59, 59, 103, 116, 123, 132, 132, 141, 141, 146, 149, 149, 149, 154, 157, 163, 163, 165, 165, 171, 173, 178, 179, 180, 180, 181, 182, 182, 188, 188, 190, 192, 197, 197, 197, 205, 214, 215, 217, 219, 219, 223, 223, 230, 232, 232, 234, 238, 241, 241, 248, 254, 254, 257, 260, 264, 273, 273, 285, 288, 294, 304, 309, 317, 317, 319, 320, 322, 322, 323, 323, 341, 375, 377, 377, 390, 390, 390, 410, 413, 413, 457, 472, 472, 476, 479, 484], "ζ = 1": [102, 102, 112, 112, 112, 128, 134, 134, 139, 142, 148, 148, 148, 162, 162, 163, 163, 165, 165, 171, 171, 174, 181, 181, 181, 185, 185, 186, 186, 189, 189, 190, 192, 197, 199, 209, 214, 214, 214, 214, 223, 223, 224, 229, 230, 230, 233, 234, 245, 248, 249, 249, 252, 252, 258, 267, 279, 282, 293, 293, 296, 298, 298, 300, 302, 306, 319, 324, 324, 324, 324, 345, 382, 384, 384, 386, 386, 388, 409, 416, 416, 466, 468, 471, 471, 479, 483]}, "(ζ, ζ, 0)": {"ζ = 0": [0, 0, 0, 120, 120, 141, 141, 141, 144, 144, 144, 151, 151, 151, 162, 162, 162, 164, 164, 164, 170, 170, 182, 182, 182, 182, 185, 185, 185, 194, 194, 194, 198, 198, 198, 214, 214, 216, 216, 216, 228, 228, 228, 232, 232, 239, 239, 239, 242, 242, 242, 249, 249, 249, 256, 256, 256, 260, 288, 293, 311, 311, 319, 319, 319, 320, 321, 321, 321, 332, 332, 332, 371, 371, 371, 391, 391, 391, 409, 409, 409, 451, 474, 474, 474, 484, 484], "ζ = 1/2*": [81, 85, 114, 118, 125, 133, 134, 135, 143, 143, 144, 144, 153, 154, 157, 157, 159, 167, 173, 173, 174, 174, 178, 179, 180, 182, 183, 184, 185, 186, 189, 194, 195, 201, 201, 203, 210, 210, 213, 219, 223, 225, 227, 228, 228, 236, 238, 239, 239, 246, 246, 252, 254, 255, 262, 265, 273, 275, 285, 291, 295, 295, 306, 306, 310, 318, 320, 320, 322, 323, 326, 350, 376, 380, 380, 388, 389, 390, 412, 413, 413, 461, 470, 471, 477, 479, 482], "ζ = 1": [102, 102, 112, 112, 112, 128, 134, 134, 139, 142, 148, 148, 148, 162, 162, 163, 163, 165, 165, 171, 171, 174, 181, 181, 181, 185, 185, 186, 186, 189, 189, 190, 192, 197, 199, 209, 214, 214, 214, 214, 223, 223, 224, 229, 230, 230, 233, 234, 245, 248, 249, 249, 252, 252, 258, 267, 279, 282, 293, 293, 296, 298, 298, 300, 302, 306, 319, 324, 324, 324, 324, 345, 382, 384, 384, 386, 386, 388, 409, 416, 416, 466, 468, 471, 471, 479, 483]}, "(ζ, ζ, ζ)": {"ζ = 0": [0, 0, 0, 120, 120, 141, 141, 141, 144, 144, 144, 151, 151, 151, 162, 162, 162, 164, 164, 164, 170, 170, 182, 182, 182, 182, 185, 185, 185, 194, 194, 194, 198, 198, 198, 214, 214, 216, 216, 216, 228, 228, 228, 232, 232, 239, 239, 239, 242, 242, 242, 249, 249, 249, 256, 256, 256, 260, 288, 293, 311, 311, 319, 319, 319, 320, 321, 321, 321, 332, 332, 332, 371, 371, 371, 391, 391, 391, 409, 409, 409, 451, 474, 474, 474, 484, 484], "ζ = 1/4*": [54, 54, 89, 118, 118, 138, 138, 139, 145, 145, 146, 148, 148, 153, 159, 159, 163, 168, 168, 173, 173, 174, 178, 180, 180, 184, 184, 184, 184, 187, 187, 192, 199, 200, 200, 209, 209, 211, 220, 220, 222, 222, 223, 232, 232, 233, 235, 238, 238, 247, 247, 253, 253, 254, 260, 265, 265, 265, 287, 293, 301, 305, 305, 316, 319, 319, 321, 321, 321, 326, 326, 341, 374, 376, 376, 390, 390, 391, 411, 411, 411, 456, 471, 475, 475, 482, 482], "ζ = 1/2": [98, 98, 101, 101, 129, 129, 135, 145, 147, 147, 148, 148, 149, 153, 159, 159, 164, 167, 170, 170, 172, 175, 175, 177, 177, 181, 181, 181, 181, 186, 186, 199, 200, 200, 200, 204, 210, 210, 214, 214, 215, 228, 228, 229, 231, 231, 238, 238, 241, 247, 250, 250, 253, 254, 254, 273, 274, 274, 280, 296, 300, 300, 301, 301, 315, 315, 321, 321, 321, 321, 323, 351, 375, 382, 382, 388, 388, 390, 412, 412, 412, 463, 465, 478, 478, 478, 478]}}, "density_of_states": {"bin_width_cm-1": 25, "percent_of_modes": [0, 0, 0, 1, 4, 9, 10, 14, 9, 11, 7, 5, 10, 1, 1, 6, 3, 0, 4, 3]}, "mean_frequency_cm-1": 250, "mean_frequency_by_element_cm-1": {"Nb": 162, "Co": 239, "Si": 353}, "debye_temperature_of_the_mean_frequency_K": 480, "widest_gap_cm-1": 34, "branch_groups": [{"branches": 72, "range_cm-1": [0, 353], "kinetic_energy_percent": {"Co": 62, "Nb": 25, "Si": 13}}, {"branches": 6, "range_cm-1": [371, 391], "kinetic_energy_percent": {"Si": 77, "Co": 20}}, {"branches": 3, "range_cm-1": [409, 417], "kinetic_energy_percent": {"Si": 63, "Co": 37}}, {"branches": 6, "range_cm-1": [451, 484], "kinetic_energy_percent": {"Si": 80, "Co": 20}}], "zero_point_energy_meV_per_atom": 46.6, "vibrational_free_energy_meV_per_atom": {"50 K": 46, "100 K": 45, "200 K": 34, "298 K": 14, "600 K": -89, "1000 K": -283}, "vibrational_entropy_J_per_K_mol_atoms": {"50 K": 0.9, "100 K": 5.3, "200 K": 15.7, "298 K": 23.9, "600 K": 40.1, "1000 K": 52.6}, "isochoric_heat_capacity_J_per_K_mol_atoms": {"50 K": 2.8, "100 K": 10.6, "200 K": 18.9, "298 K": 21.8, "600 K": 24.1, "1000 K": 24.6}, "isochoric_specific_heat_at_298_K_J_per_g_K": 0.373, "mean_on_site_force_constant_N_per_m": {"Nb": 156, "Co": 218, "Si": 221}, "rms_displacement_along_one_axis_at_298_K_Å": {"Nb": 0.062, "Co": 0.058, "Si": 0.061}, "rms_displacement_along_one_axis_at_0_K_Å": {"Nb": 0.035, "Co": 0.037, "Si": 0.044}}, "structure": {"cell": {"a": 11.165}, "sites": [["Nb", "24e", 0.2952, 0, 0], ["Co", "32f", 0.1185, 0.1185, 0.1185], ["Co", "32f", 0.3289, 0.3289, 0.3289], ["Si", "4a", 0, 0, 0], ["Si", "24d", 0, 0.25, 0.25]], "relaxed_in": "r²SCAN", "starting_structure": "a calculated one from the Materials Project"}, "ground_state": {"method": "r²SCAN", "program": "dft", "energy_above_hull_meV_per_atom": 0, "magnetic_order": "antiferromagnetic"}, "notes_on_the_results": {"notes": ["The zone's boundary is listed only where a wave doubles the cell. The softest mode there has 47% of its kinetic energy on Co and 45% on Nb, and moves the atoms mostly across the wavevector.", "The forces are those of its calculated antiferromagnetic order at 0 K."]}, "run_times": {"this_property": ["r²SCAN single point, 29 runs (spin-polarised): from 38 s (29 atoms, 6×6×6 k-mesh) to 9.6 min (58 atoms, 108 k-points) on 16 vCPUs (AMD EPYC), summing to 3.1 h.", "phonopy, phonon spectrum and thermal properties from given force constants (29 atoms): 3 s on 4 vCPUs (AMD EPYC).", "phonopy, phonon density of states from given force constants (29 atoms): 2 s on 4 vCPUs (AMD EPYC).", "phonopy, phonon dispersion from given force constants (29 atoms): 2 s on 4 vCPUs (AMD EPYC).", "Together these used 49 vCPU-hours."]}}